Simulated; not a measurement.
{"formula": "Cd2(PO4)(OH)", "space_group": "P-1", "property": "orbital make-up of the electronic states", "method": {"name": "r²SCAN, with Löwdin's projections of the states", "program": "our DFT code", "known_error": "In our tests on 61 crystals, our DFT code and VASP agreed within 0.05 eV on a centre and 1 point on a share nine times in ten, but another choice of orbitals often changes a share by 10 to 60% of itself, and typically moves a centre by 0.1 eV, or by 0.3 for an early metal's d and 0.7 for a metal's p."}, "notes": ["Our DFT code projects the states on free atoms' orbitals, made orthogonal by Löwdin's method, and our own script averages over energy, so counts and shares are approximate.", "A shell's centre is the mean energy of the middle 80% of its filled states, over all its element's atoms, and its marks are the means around their 10% and 90% points. Its count includes its share of the bonds, so a formally empty shell has one too.", "What a shell has below the lowest energy that is counted, as in the 2s bands of N, O and F, is left out, so its count can be short.", "In our tests against measurement (in arXiv:1505.05245 and arXiv:2007.11150), r²SCAN put the d states of Zn and Cd 1.6 to 3.2 eV too high.", "Energies are from the valence-band top, and states are counted down to −12 eV, or −17 for Cd 4d. A shell may have gaps between its marks, so its centre is a mean and needn't be a level. Weight in a distant band can pull a mark far out, and the centre too.", "The shares of the highest filled and the lowest empty state are means over any states that are degenerate with them. Those within 0.3 eV can differ, since a flatter band nearby can outweigh that state.", "The remaining notes are on the crystal's structure and ground state.", "The gap in r²SCAN is typically 20 to 30% too narrow, by our tests."], "caution": "Some of these results are doubtful; see the notes after them.", "values": {"filled_shells": {"Cd 4d": {"electrons_per_atom": 9.9, "centre_eV": -6.17, "lower_mark_eV": -6.9, "upper_mark_eV": -4.0}, "H 1s": {"electrons_per_atom": 0.3, "centre_eV": -5.54, "lower_mark_eV": -7.1, "upper_mark_eV": -3.3}, "P 3p": {"electrons_per_atom": 1.0, "centre_eV": -4.88, "lower_mark_eV": -6.9, "upper_mark_eV": -2.6}, "O 2p": {"electrons_per_atom": 5.2, "centre_eV": -2.79, "lower_mark_eV": -6.6, "upper_mark_eV": -0.5}}, "shares_within_0.3_eV_of_the_valence_band_top_percent": {"O 2p": 90, "Cd 4d": 8, "the rest": 1}, "shares_within_0.3_eV_of_the_conduction_band_bottom_percent": {"O 2p": 5, "H 1s": 4, "the rest": 91}, "shares_of_the_highest_filled_state_percent": {"O 2p": 90, "Cd 4d": 9, "the rest": 1}, "shares_of_the_lowest_empty_state_percent": {"H 1s": 4, "O 2p": 2, "the rest": 93}}, "structure": {"cell": {"a": 6.06, "b": 6.081, "c": 6.68, "alpha": 79.38, "beta": 78.16, "gamma": 85.87}, "sites": [["Cd", "2i", 0.0309, 0.253, 0.313], ["Cd", "2i", 0.3726, 0.7505, 0.0149], ["H", "2i", 0.4247, 0.4213, 0.3328], ["P", "2i", 0.1665, 0.2399, 0.7784], ["O", "2i", 0.0083, 0.7436, 0.0197], ["O", "2i", 0.0585, 0.1122, 0.6442], ["O", "2i", 0.23, 0.4737, 0.6576], ["O", "2i", 0.3659, 0.4038, 0.2122], ["O", "2i", 0.3798, 0.1081, 0.8362]], "relaxed_in": "r²SCAN", "starting_structure": "a guess, made by putting other elements into another crystal's structure, and relaxing or resizing it with learned potentials"}, "ground_state": {"method": "r²SCAN", "program": "our DFT code", "energy_above_hull_meV_per_atom": 9, "magnetic_order": "none"}, "notes_on_the_results": {"notes": ["The rest of the states lies in shells that aren't named, such as most elements' outer s, or in no orbital, as between the atoms. At the conduction-band bottom it is so large that the named shells are a poor description. Most metals' empty p shells aren't projected on, so their neighbours' counts and shares take in part of that weight."]}, "run_times": {"this_property": ["Our DFT code, r²SCAN single point with density of states (18 atoms, 100 k-points, 900-point k-mesh for the density of states): 70 s on 16 vCPUs (Intel Xeon)."]}}